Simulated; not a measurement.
{"formula": "CaV(BO3)2", "space_group": "P-1", "property": "lattice thermal conductivity", "of": {"temperature_K": 300}, "method": {"name": "the phonons' Boltzmann equation with three-phonon, four-phonon and isotope scattering but none by spins, and wave-like tunnelling between branches, on forces from r²SCAN+U", "program": "The DFT code, phono3py 4.13 and FourPhonon 1.3, with our own scripts for the force constants", "known_error": "In our test of r²SCAN near 300 K on 44 crystals that are bonded in three dimensions, it lay typically 13% above single crystals' measured values and 50% above polycrystals', and one in ten was off by a factor of 2. None of those was a metal or a magnet, or held hydrogen."}, "notes": ["The crystal is taken as perfectly ordered, and any mixing of its elements on one kind of site, as in a solid solution, would usually lower the conductivity, and greatly if their masses differ widely.", "The conductivity is a mean over directions, for the perfect lattice as it is at 0 K, whether or not that survives to this temperature.", "The force constants were fitted to the forces in 142 randomly displaced supercells, with Born charges found by perturbation theory with PBEsol+U, on the crystal as relaxed in that, with a U of 2.4 eV on V.", "The forces are those of the ferromagnetic state that was calculated, at 0 K. Heat that the spins carry is left out, and so is their scattering of phonons. That scattering would lower the lattice's part, above all where the spins are disordered. In our test at 300 K, MnF₂, MnO and MnTe, and NiO and Fe₂O₃ with a U, came out at 0.7 to 1.4 times their measured conductivities, but Cr₂O₃ at 3.4 times.", "The strongest bonds set the cubic forces' share, which says little of a loosely held atom.", "The carriers' medians are weighted by the heat that each mode carries, and that of the free path needn't be the product of the other two. These medians follow whichever modes still carry the heat, so more scattering can raise them.", "Branches are counted from the lowest at each wavevector.", "The phonons' mesh has 1,089 wavevectors, and a listed mode's share of the heat is that of all its equivalent wavevectors together. The modes nearest Γ also stand for the longer waves that the mesh misses, so their shares, and those of the lowest frequencies, depend on the mesh.", "Tunnelling between branches is in the conductivity, and is left out of the shares of the heat and of the medians.", "An element's sites are numbered in the order in which the structure lists them.", "The heat capacity and the diffusivity too are the vibrations' alone.", "Wavevectors q are in the reciprocal axes of the conventional cell.", "The remaining notes are on the crystal's structure and ground state.", "r²SCAN+U can choose the wrong magnetic order, or give one to a crystal that really has none.", "A U can give moments to a compound with one d electron that really has none, as it does the metal SrVO₃, and VO₂, whose ions really pair."], "caution": "The crystal's structure or ground state is in some doubt; see the notes after the results.", "values": {"conductivity_W_per_m_K": 8.6, "conductivity_by_axis_W_per_m_K": {"a": 10, "b": 10, "c": 6.5}, "principal_conductivities_W_per_m_K": [5.8, 9.4, 11], "isotopically_pure_conductivity_W_per_m_K": 8.7, "conductivity_in_100_nm_grains_W_per_m_K": 6.5, "conductivity_by_axis_within_one_100_nm_grain_W_per_m_K": {"a": 7.8, "b": 7.9, "c": 4.7}, "frequency_below_which_heat_is_carried_in_100_nm_grains_cm-1": {"50%": 120, "90%": 279}, "percent_of_heat_by_the_lowest_three_branches_in_100_nm_grains": 68, "lattice_thermal_diffusivity_mm2_per_s": 3.4, "isochoric_heat_capacity_MJ_per_m3_K": 2.55, "heat_carriers": {"median_free_path_nm": 19, "median_speed_km_per_s": 4.0, "median_lifetime_ps": 4.3, "percent_of_heat_capacity_that_carries_half_the_heat": 1.7}, "frequency_below_which_heat_is_carried_cm-1": {"50%": 102, "90%": 248}, "percent_of_heat_by_frequency_cm-1": {"0 to 50": 19, "50 to 100": 30, "100 to 150": 24, "150 to 200": 11, "200 to 250": 7, "250 to 300": 3, "300 to 350": 2, "over 350": 5}, "percent_of_heat_by_branch": {"1": 25, "2": 29, "3": 22, "4": 4, "5": 3, "6": 4, "7 to 30": 13}, "modes_that_carry_the_most_heat": [{"branch": 3, "at": "q = (0, 0, 1/9)", "equivalent_wavevectors": 2, "frequency_cm-1": 45, "speed_km_per_s": 6.3, "lifetime_ps": 39, "percent_of_heat": 2.4}, {"branch": 3, "at": "q = (0, 1/11, 0)", "equivalent_wavevectors": 2, "frequency_cm-1": 71, "speed_km_per_s": 8.9, "lifetime_ps": 12, "percent_of_heat": 1.5}, {"branch": 2, "at": "q = (1/11, 0, 0)", "equivalent_wavevectors": 2, "frequency_cm-1": 37, "speed_km_per_s": 6.2, "lifetime_ps": 23, "percent_of_heat": 1.5}, {"branch": 3, "at": "q = (1/11, 0, 0)", "equivalent_wavevectors": 2, "frequency_cm-1": 68, "speed_km_per_s": 9.1, "lifetime_ps": 11, "percent_of_heat": 1.4}, {"branch": 2, "at": "q = (0, 1/11, −1/9)", "equivalent_wavevectors": 2, "frequency_cm-1": 36, "speed_km_per_s": 6.0, "lifetime_ps": 24, "percent_of_heat": 1.4}, {"branch": 3, "at": "q = (1/11, −1/11, 0)", "equivalent_wavevectors": 2, "frequency_cm-1": 73, "speed_km_per_s": 9.3, "lifetime_ps": 10, "percent_of_heat": 1.4}, {"branch": 3, "at": "q = (1/11, −1/11, 1/9)", "equivalent_wavevectors": 2, "frequency_cm-1": 73, "speed_km_per_s": 9.1, "lifetime_ps": 11, "percent_of_heat": 1.3}, {"branch": 2, "at": "q = (1/11, −1/11, 1/9)", "equivalent_wavevectors": 2, "frequency_cm-1": 45, "speed_km_per_s": 6.2, "lifetime_ps": 22, "percent_of_heat": 1.3}], "heat_capacity_weighted_anharmonic_linewidth_percent_of_frequency": 1.6, "cubic_forces_at_classical_thermal_displacements_percent_of_harmonic": 14, "four_phonon_percent_of_heat_carrying_phonons_scattering": 4, "tunnelling_percent_of_conductivity": 4}, "structure": {"cell": {"a": 4.742, "b": 4.759, "c": 5.856, "alpha": 113.66, "beta": 89.93, "gamma": 119.01}, "sites": [["Ca", "1a", 0, 0, 0], ["V", "1f", 0.5, 0, 0.5], ["B", "2i", 0.2359, 0.4769, 0.7106], ["O", "2i", 0.0677, 0.5632, 0.2795], ["O", "2i", 0.2894, 0.2158, 0.7132], ["O", "2i", 0.4985, 0.2132, 0.2781]], "relaxed_in": "r²SCAN+U (U = 1 eV on V)", "starting_structure": "a calculated one from the Alexandria database"}, "ground_state": {"method": "r²SCAN+U", "program": "dft", "energy_above_hull_meV_per_atom": 38, "magnetic_order": "ferromagnetic", "kind_of_order_is_decided_in_this_method": false}, "notes_on_the_results": {"notes": ["The direction of the lowest principal value lies 5° from the normal to a and b.", "The conductivity would be 4% higher without four-phonon scattering, and unchanged in the relaxation-time approximation.", "Our own correction for the longest sound waves, which phono3py's mesh samples poorly, gives 11% of the conductivity.", "The grains' walls are taken to scatter every phonon. The conductivity in grains includes 0.36 W/(m K) of tunnelling, which was calculated again with the walls' scattering added to the modes' widths. The values by axis within one grain include tunnelling.", "Tunnelling isn't calculated again for the mean values without four-phonon scattering and with one isotope of each element, but is held at 0.36 W/(m K).", "By the fitted force constants, the lowest optical mode at Γ is 172 cm⁻¹, with 56% of its kinetic energy on Ca and 37% on O (29% on O1); and the lowest mode of the waves that double the cell, at q = (1/2, 1/2, 1/2), is 90 cm⁻¹, with 39% of its kinetic energy on Ca, 32% on O (17% on O1 and 15% on O3) and 23% on V. A mode can be low because its atoms are heavy, so these shares needn't show which atom is held most loosely.", "A separate calculation of its harmonic spectrum, by frozen waves, found no imaginary mode at its own wavevectors.", "The remaining notes are on the crystal's structure and ground state.", "The magnetic order is undecided, since the lowest states are too close to rank with confidence.", "The gap depends on the order: in r²SCAN+U and on the same k-points, another state, with opposed spins and no net moment, has a gap that is 0.18 eV wider."]}, "run_times": {"this_property": ["Drawing of randomly displaced supercells: 1 s on 4 vCPUs (Intel Xeon).", "r²SCAN+U single point, 146 runs (spin-polarised): from 15 s (30 atoms, 24 k-points) to 2.6 min (50 atoms, 16 k-points) on 16 vCPUs (AMD EPYC), summing to 81 min.", "PBEsol+U single point, 4 runs (10 atoms, spin-polarised): from 8 s (60 k-points, light settings) to 14 s (100 k-points) on 4 vCPUs, summing to 41 s.", "PBEsol+U search for the lowest filling of the orbitals, 2 runs (10 atoms, 3×3×3 k-mesh, spin-polarised, light settings): 6 to 39 s each on 4 vCPUs (AMD EPYC).", "PBEsol+U relaxation, 2 runs (10 atoms, spin-polarised): 15 s (432 k-points, 2 steps) and 16 s (100 k-points, 10 steps) on 16 vCPUs (AMD EPYC).", "PBEsol+U single point with band energies, 2 runs (10 atoms, 432 k-points, spin-polarised): 11 s (bands at 32 k-points) and 15 s (bands at 602 k-points) on 16 vCPUs (AMD EPYC).", "PBEsol+U DFPT permittivity and Born charges with their ground state (10 atoms, 256 k-points, further k-points of its own for the field's response, spin-polarised): 92 s on 16 vCPUs (AMD EPYC).", "phono3py and FourPhonon, phonon Boltzmann transport with three-phonon scattering and randomly sampled four-phonon processes, after a fit of force constants to given forces (10 atoms, 1,089 three-phonon q-points): 12 min on 16 vCPUs (AMD EPYC).", "Together these used 26 vCPU-hours."]}}